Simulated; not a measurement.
{"film": "organosilicate glass (SiCOH) with one methyl group to each Si", "gas": "NH₃", "bond": "Si–CH₃", "reaction": "Si–CH₃ + NH₃ → Si–NH₂ + CH₄", "method": "Plane-wave PAW DFT in VASP 6.6.1, at Γ, in fixed periodic cells with one molecule and no spin. The learned potential PET-MAD, with D3(BJ), proposed paths from each bond's roomiest sides, chose the bonds that DFT repeats, and chose the optimiser's steps. r²SCAN+rVV10 converged every minimum and saddle on its own forces at 400 eV, and relaxed down both sides of each saddle. Vibrations, and the energies that an outcome or a doubt quotes, are also at those settings. The other energies are single points at those structures, at 600 eV and with harder PAW datasets for most non-metals, in r²SCAN+rVV10, r²SCAN, rev-vdW-DF2 and PBE0-D3(BJ), of which the last three may prefer other structures. The top and the products were also tried as a triplet and with opposed spins, in r²SCAN+rVV10.", "cells": "The film is modelled by 5 periodic cells, with no surface, which were chosen from 12 for a low energy and a wide gap. Each was built from chosen groups, with no dangling bond, by Wooten, Winer and Weaire's bond switching on our own rough springs, at a chosen 1.3 g/cm³, so its chemistry is assumed, and a deposited film has more defects. The learned potential PET-MAD-S 1.6 then relaxed each, with or without a brief anneal, and kept whichever of 70 or more local disturbances lowered it, and r²SCAN+rVV10 relaxed it to zero stress. This record uses 3 of them, with their atoms relaxed again in VASP.", "atoms_in_a_cell": {"Si": 22, "C": 22, "O": 33, "H": 66}, "check_against_measurements": "These reactions missed our check against the literature, which is thin, and covers only H₂O and H₂ at Si–O, Ge–O, Si–Si and Si–N. With zero-point energies, r²SCAN+rVV10's lowest energies of reaction were 0.5 to 1.6 eV under four measured enthalpies, in silica, a sodium silicate and amorphous silicon, with one sign right. That mean error of 1.1 eV, or 530% of their size, misses both our first mark of 35% and the looser 0.3 eV that replaced it. Looking afterwards, we found each measured value between our lowest and typical ones, so these quickly made cells' most strained bonds are probably weaker than those that such measurements see. Only two of three measured orders were right, as H₂ came out harder to free from silicon than from its nitride. Two barriers met their mark of 25% on average, which says little: H₂'s release from silicon was 36% too high, and SiO₂'s typical barrier for H₂O matched a value that a model only extrapolates from the growth of cracks.", "known_errors": "In 14 such reactions of small molecules, all four functionals put the top too low against CCSD(T), by 0.16 to 0.23 eV on average (12 to 18%). So their agreement doesn't bound the error, and a rate may be 10³ to 10⁴ times too high at 25 °C, though tunnelling would raise the true one. Their energies of reaction were 0.03 to 0.05 eV off (4 to 8%). At 26 bonds in films, none of them a sulphide or selenide, our second DFT code agreed in r²SCAN+rVV10 to about 0.01 eV (1 to 2%). So did a 2×2×2 mesh, but for In₂O₃ and silicon's Si–Si, where it was 0.05 to 0.08 eV higher (3 to 13%). The search can miss the molecule's lowest pose near a bond, which leaves a barrier too low. The rest is by the learned potential. In a cell twice as wide, tops moved by 0.05 eV on average (3%) and products by 0.08 eV (13%), mostly down. The choice of random bonds leaves a typical value unsure by about 0.2 eV (11% of a top, and 27% of an energy of reaction), and a lowest value depends on these cells' few most strained bonds. In eight cases of silicon's compounds with no metal, a search with twice the effort moved no lowest or median top or energy of reaction by over 0.07 eV (7% of their mean size).", "definitions": "The molecule H–Y splits across one of the film's bonds M–X, to give M–Y and X–H. Here M is Si, X is C, and Y is the molecule's N. Energies over the free gas include the strain of making room in a cell of fixed volume, which a surface would spare, and which can outweigh the bonds' own energies in a dense film or for a large molecule. The molecule reacts alone, inside the film. A second molecule, a surface, a charge or a radical can lower the barrier greatly. Other reactions, as where H goes to an atom that isn't bonded to M, weren't searched, and may be easier or end lower. These products too may lie lower once they have moved further apart. The top is the path's highest saddle, and the barrier counts from the lowest minimum found before it, which is usually the intact molecule near the bond or bound to M. Its way through the film to that minimum isn't included, and may be the slower step. The potential also proposed other forms of the molecule and of the products near the path's two ends, and the ways between those and the path weren't followed. The energy of reaction is that of the products' lowest form found, with the molecule that leaves taken to the gas. Where the film relaxed lower once the gas was taken away, energies count from that. Rates are for one bond, by harmonic transition-state theory, with no tunnelling or back reaction. Only the molecule, M, X and X's own H vibrate, none more softly than 60 cm⁻¹. A prefactor goes with the barrier as given, and so holds the zero-point term. The rate at 1 bar is the rate once there times the chance that a molecule is there, in equilibrium with an ideal gas, and free energies have each gas at 1 bar. The film needn't last at these temperatures.", "search": "The cells have 66 such bonds. The potential searched 24 at random, and 24 more whose tops or products were their cell's lowest in a quicker look at the rest. At the random ones it found a saddle at 24. Those counts aren't DFT's.", "summary_eV": {"the lowest top over the free gas": {"r²SCAN+rVV10": 1.67, "r²SCAN": 1.86, "rev-vdW-DF2": 1.62, "PBE0-D3(BJ)": 1.73, "note": "Of the 6 bonds studied, the molecule splits at another bond first at 1."}, "the barrier at the bond with the lowest top": {"r²SCAN+rVV10": 1.99, "r²SCAN": 1.97, "rev-vdW-DF2": 1.86, "PBE0-D3(BJ)": 1.99, "note": "Of the 6 bonds studied, the molecule splits at another bond first at 1."}, "the lowest energy of reaction": {"r²SCAN+rVV10": -0.8, "r²SCAN": -0.84, "rev-vdW-DF2": -0.74, "PBE0-D3(BJ)": -0.75}, "a typical top over the free gas": {"r²SCAN+rVV10": 2.25, "r²SCAN": 2.49, "rev-vdW-DF2": 2.26, "PBE0-D3(BJ)": 2.37, "note": "It's over 2 bonds. Of the 3 typical bonds studied, the molecule splits at another bond first at 1."}, "a typical barrier": {"r²SCAN+rVV10": 2.04, "r²SCAN": 2.04, "rev-vdW-DF2": 1.95, "PBE0-D3(BJ)": 2.11, "note": "It's over 2 bonds. Of the 3 typical bonds studied, the molecule splits at another bond first at 1."}, "a typical energy of reaction": {"r²SCAN+rVV10": -0.7, "r²SCAN": -0.74, "rev-vdW-DF2": -0.63, "PBE0-D3(BJ)": -0.64, "note": "It's over 3 bonds."}}, "methods_agree_on": {"the sign of the lowest energy of reaction": true, "the sign of a typical energy of reaction": true, "the order of the bonds' tops": true, "the order of their energies of reaction": true}, "bonds": [{"cell": 1, "atoms_M_and_X": [21, 33], "chosen_for": "being typical", "outcome": "The path has one saddle.", "over_the_free_gas_and_the_bare_film_eV": {"before the top": {"r²SCAN+rVV10": 0.07, "r²SCAN": 0.32, "rev-vdW-DF2": 0.17, "PBE0-D3(BJ)": 0.14}, "top": {"r²SCAN+rVV10": 2.25, "r²SCAN": 2.49, "rev-vdW-DF2": 2.27, "PBE0-D3(BJ)": 2.38}, "products": {"r²SCAN+rVV10": -0.7, "r²SCAN": -0.74, "rev-vdW-DF2": -0.64, "PBE0-D3(BJ)": -0.65}}, "barrier_eV": {"r²SCAN+rVV10": 2.18, "r²SCAN": 2.18, "rev-vdW-DF2": 2.11, "PBE0-D3(BJ)": 2.24}, "r²SCAN+rVV10": {"zero-point_energies_to_add_eV": {"before the top": 0.12, "top": -0.06, "products": -0.01}, "top's_imaginary_wavenumber_with_the_rest_of_the_film_held_per_cm": 1305, "bare_film": {"M's_neighbours_Å": "O 1.62, O 1.63, O 1.63, C 1.85", "X's_neighbours_Å": "H 1.09, H 1.09, H 1.10, Si 1.85", "angles_at_X_from_M_degrees": [110, 111, 112], "distances_Å": {"M–X": 1.85}, "Bader_charges": {"M": 3.16, "X": -0.76}, "gap_at_Γ_eV": {"r²SCAN+rVV10": 5.91, "PBE0-D3(BJ)": 7.65}}, "before the top": {"distances_Å": {"M–X": 1.87, "M–Y": 2.2, "Y–H": 1.02, "X–H": 2.77}, "Bader_charges": {"M": 3.14, "X": -0.68, "Y": -1.27, "H": 0.41}, "Y's_neighbours_Å": "H 1.02, H 1.02, H 1.02", "gap_at_Γ_eV": {"r²SCAN+rVV10": 5.46, "PBE0-D3(BJ)": 7.26}}, "top": {"distances_Å": {"M–X": 2.28, "M–Y": 1.86, "Y–H": 1.35, "X–H": 1.34}, "Bader_charges": {"M": 3.18, "X": -0.48, "Y": -1.51, "H": 0.37}, "gap_at_Γ_eV": {"r²SCAN+rVV10": 4.83, "PBE0-D3(BJ)": 6.52}}, "products": {"distances_Å": {"M–Y": 1.7}, "Bader_charges": {"M": 3.24, "Y": -1.66}, "Y's_neighbours_Å": "H 1.01, H 1.01, Si 1.70", "gap_at_Γ_eV": {"r²SCAN+rVV10": 5.18, "PBE0-D3(BJ)": 7.01}}, "atoms_about_M_at_the_top_Å": "Si(M) 0.00 0.00 0.00; O 0.47 -1.49 0.52; O -1.39 0.28 -0.85; O 0.99 0.04 -1.35; N(Y) -0.71 0.39 1.67; H(H) 0.46 1.05 1.47; C(X) 1.44 1.60 0.74; H -0.87 -0.43 2.25; H -1.51 1.00 1.78; H 1.26 2.29 -0.09; H 2.37 1.06 0.57; H 1.59 2.22 1.64; H -0.83 3.14 0.95; O 1.68 -1.10 2.88", "rates": {"25 °C": {"log10_prefactor_per_s": 15.5, "log10_rate_once_there_per_s": -21.4, "log10_rate_at_1_bar_per_s": -31.7, "its_range_over_the_methods": [-35.8, -31.7], "free_energy_of_reaction_eV": -0.7}, "400 °C": {"log10_prefactor_per_s": 14.0, "log10_rate_once_there_per_s": -2.3, "log10_rate_at_1_bar_per_s": -11.0, "its_range_over_the_methods": [-12.8, -11.0], "free_energy_of_reaction_eV": -0.68}, "900 °C": {"log10_prefactor_per_s": 13.6, "log10_rate_once_there_per_s": 4.2, "log10_rate_at_1_bar_per_s": -3.7, "its_range_over_the_methods": [-4.8, -3.7], "free_energy_of_reaction_eV": -0.65}}}}, {"cell": 2, "atoms_M_and_X": [3, 40], "chosen_for": "being typical", "outcome": "The path has one saddle. The barrier counts from another minimum of the molecule's, which lies 0.04 eV under the path's start. The molecule rests on another atom than M, and the barrier includes its move from there, where it may split more easily.", "over_the_free_gas_and_the_bare_film_eV": {"before the top": {"r²SCAN+rVV10": 0.35, "r²SCAN": 0.59, "rev-vdW-DF2": 0.45, "PBE0-D3(BJ)": 0.38}, "top": {"r²SCAN+rVV10": 2.25, "r²SCAN": 2.48, "rev-vdW-DF2": 2.25, "PBE0-D3(BJ)": 2.35}, "products": {"r²SCAN+rVV10": -0.7, "r²SCAN": -0.74, "rev-vdW-DF2": -0.63, "PBE0-D3(BJ)": -0.65}}, "barrier_eV": {"r²SCAN+rVV10": 1.89, "r²SCAN": 1.9, "rev-vdW-DF2": 1.8, "PBE0-D3(BJ)": 1.97}, "r²SCAN+rVV10": {"zero-point_energies_to_add_eV": {"before the top": 0.16, "top": -0.05, "products": 0.0}, "top's_imaginary_wavenumber_with_the_rest_of_the_film_held_per_cm": 1074, "bare_film": {"M's_neighbours_Å": "O 1.62, O 1.63, O 1.64, C 1.84", "X's_neighbours_Å": "H 1.09, H 1.09, H 1.10, Si 1.84", "angles_at_X_from_M_degrees": [109, 111, 113], "distances_Å": {"M–X": 1.84}, "Bader_charges": {"M": 3.15, "X": -0.74}, "gap_at_Γ_eV": {"r²SCAN+rVV10": 5.89, "PBE0-D3(BJ)": 7.66}}, "before the top": {"distances_Å": {"M–X": 1.85, "M–Y": 3.78, "Y–H": 1.02, "X–H": 4.02}, "Bader_charges": {"M": 3.15, "X": -0.75, "Y": -1.3, "H": 0.42}, "Y's_neighbours_Å": "H 1.02, H 1.02, H 1.02, Si 2.08", "other_bonds_changed": {"made": {"Si–N(Y)": 1}}, "gap_at_Γ_eV": {"r²SCAN+rVV10": 5.47, "PBE0-D3(BJ)": 7.3}}, "top": {"distances_Å": {"M–X": 2.55, "M–Y": 1.85, "Y–H": 1.16, "X–H": 1.55}, "Bader_charges": {"M": 3.16, "X": -0.47, "Y": -1.49, "H": 0.49}, "gap_at_Γ_eV": {"r²SCAN+rVV10": 3.88, "PBE0-D3(BJ)": 5.53}}, "products": {"distances_Å": {"M–Y": 1.7}, "Bader_charges": {"M": 3.22, "Y": -1.62}, "Y's_neighbours_Å": "H 1.02, H 1.02, Si 1.70", "gap_at_Γ_eV": {"r²SCAN+rVV10": 5.45, "PBE0-D3(BJ)": 7.33}}, "atoms_about_M_at_the_top_Å": "Si(M) 0.00 0.00 0.00; O -0.65 -0.10 1.49; O -1.01 0.75 -1.04; O 1.20 1.09 0.34; N(Y) 1.13 -1.06 -1.00; H(H) 0.25 -1.81 -0.96; H 1.94 -1.39 -0.46; H 1.49 -0.65 -1.87; C(X) -1.07 -2.29 -0.32; H -2.10 -1.96 -0.52; H -1.02 -2.74 0.68; H -1.03 -1.08 -2.67; H -0.90 -3.13 -1.02; H -3.46 -2.20 1.33; H -2.07 -2.48 -2.96", "rates": {"25 °C": {"log10_prefactor_per_s": 16.6, "log10_rate_once_there_per_s": -15.4, "log10_rate_at_1_bar_per_s": -31.8, "its_range_over_the_methods": [-35.8, -31.8], "free_energy_of_reaction_eV": -0.68}, "400 °C": {"log10_prefactor_per_s": 15.0, "log10_rate_once_there_per_s": 0.8, "log10_rate_at_1_bar_per_s": -11.1, "its_range_over_the_methods": [-12.9, -11.1], "free_energy_of_reaction_eV": -0.64}, "900 °C": {"log10_prefactor_per_s": 14.6, "log10_rate_once_there_per_s": 6.5, "log10_rate_at_1_bar_per_s": -3.8, "its_range_over_the_methods": [-4.9, -3.8], "free_energy_of_reaction_eV": -0.59}}}}, {"cell": 2, "atoms_M_and_X": [11, 24], "chosen_for": "a low top", "outcome": "The path has one saddle.", "over_the_free_gas_and_the_bare_film_eV": {"before the top": {"r²SCAN+rVV10": -0.16, "r²SCAN": 0.06, "rev-vdW-DF2": -0.07, "PBE0-D3(BJ)": -0.11}, "top": {"r²SCAN+rVV10": 1.93, "r²SCAN": 2.17, "rev-vdW-DF2": 1.94, "PBE0-D3(BJ)": 2.03}, "products": {"r²SCAN+rVV10": -0.73, "r²SCAN": -0.77, "rev-vdW-DF2": -0.64, "PBE0-D3(BJ)": -0.67}}, "barrier_eV": {"r²SCAN+rVV10": 2.09, "r²SCAN": 2.1, "rev-vdW-DF2": 2.02, "PBE0-D3(BJ)": 2.15}, "r²SCAN+rVV10": {"zero-point_energies_to_add_eV": {"before the top": 0.07, "top": -0.04, "products": 0.0}, "top's_imaginary_wavenumber_with_the_rest_of_the_film_held_per_cm": 933, "bare_film": {"M's_neighbours_Å": "O 1.62, O 1.63, O 1.64, C 1.84", "X's_neighbours_Å": "H 1.09, H 1.09, H 1.10, Si 1.84", "angles_at_X_from_M_degrees": [110, 111, 113], "distances_Å": {"M–X": 1.84}, "Bader_charges": {"M": 3.15, "X": -0.77}, "gap_at_Γ_eV": {"r²SCAN+rVV10": 5.89, "PBE0-D3(BJ)": 7.66}}, "before the top": {"distances_Å": {"M–X": 1.84, "M–Y": 4.11, "Y–H": 1.02, "X–H": 3.03}, "Bader_charges": {"M": 3.15, "X": -0.8, "Y": -1.22, "H": 0.4}, "Y's_neighbours_Å": "H 1.02, H 1.02, H 1.02", "gap_at_Γ_eV": {"r²SCAN+rVV10": 4.92, "PBE0-D3(BJ)": 6.8}}, "top": {"distances_Å": {"M–X": 2.47, "M–Y": 1.83, "Y–H": 1.14, "X–H": 1.6}, "Bader_charges": {"M": 3.17, "X": -0.43, "Y": -1.53, "H": 0.5}, "gap_at_Γ_eV": {"r²SCAN+rVV10": 3.75, "PBE0-D3(BJ)": 5.38}}, "products": {"distances_Å": {"M–Y": 1.69}, "Bader_charges": {"M": 3.23, "Y": -1.63}, "Y's_neighbours_Å": "H 1.01, H 1.01, Si 1.69", "gap_at_Γ_eV": {"r²SCAN+rVV10": 5.18, "PBE0-D3(BJ)": 7.03}}, "atoms_about_M_at_the_top_Å": "Si(M) 0.00 0.00 0.00; O 0.68 -0.25 1.44; O -1.62 0.03 -0.17; O 0.31 -1.50 -0.72; N(Y) 1.01 0.99 -1.16; H(H) 0.54 1.86 -0.59; H 2.02 0.95 -1.01; C(X) -0.26 2.35 0.70; H 0.84 0.89 -2.17; H -0.96 2.07 1.49; H 0.59 2.87 1.19; H -0.78 3.11 0.10; H 2.98 -1.17 -1.47; H 0.30 2.37 3.46; H -0.12 3.57 -2.57; H -1.09 4.53 2.32", "rates": {"25 °C": {"log10_prefactor_per_s": 14.0, "log10_rate_once_there_per_s": -21.3, "log10_rate_at_1_bar_per_s": -26.5, "its_range_over_the_methods": [-30.6, -26.5], "free_energy_of_reaction_eV": -0.7}, "400 °C": {"log10_prefactor_per_s": 12.8, "log10_rate_once_there_per_s": -2.8, "log10_rate_at_1_bar_per_s": -8.8, "its_range_over_the_methods": [-10.6, -8.8], "free_energy_of_reaction_eV": -0.67}, "900 °C": {"log10_prefactor_per_s": 12.5, "log10_rate_once_there_per_s": 3.5, "log10_rate_at_1_bar_per_s": -2.5, "its_range_over_the_methods": [-3.5, -2.5], "free_energy_of_reaction_eV": -0.62}}}}, {"cell": 2, "atoms_M_and_X": [18, 27], "chosen_for": "low products", "outcome": "The path has one saddle.", "over_the_free_gas_and_the_bare_film_eV": {"before the top": {"r²SCAN+rVV10": -0.33, "r²SCAN": -0.11, "rev-vdW-DF2": -0.22, "PBE0-D3(BJ)": -0.28}, "top": {"r²SCAN+rVV10": 2.36, "r²SCAN": 2.64, "rev-vdW-DF2": 2.47, "PBE0-D3(BJ)": 2.48}, "products": {"r²SCAN+rVV10": -0.8, "r²SCAN": -0.84, "rev-vdW-DF2": -0.74, "PBE0-D3(BJ)": -0.75}}, "barrier_eV": {"r²SCAN+rVV10": 2.69, "r²SCAN": 2.74, "rev-vdW-DF2": 2.7, "PBE0-D3(BJ)": 2.76}, "r²SCAN+rVV10": {"zero-point_energies_to_add_eV": {"before the top": 0.07, "top": -0.04, "products": 0.0}, "top's_imaginary_wavenumber_with_the_rest_of_the_film_held_per_cm": 1237, "bare_film": {"M's_neighbours_Å": "O 1.63, O 1.63, O 1.64, C 1.84", "X's_neighbours_Å": "H 1.09, H 1.10, H 1.10, Si 1.84", "angles_at_X_from_M_degrees": [110, 112, 112], "distances_Å": {"M–X": 1.84}, "Bader_charges": {"M": 3.14, "X": -0.75}, "gap_at_Γ_eV": {"r²SCAN+rVV10": 5.89, "PBE0-D3(BJ)": 7.66}}, "before the top": {"distances_Å": {"M–X": 1.84, "M–Y": 4.78, "Y–H": 1.02, "X–H": 6.12}, "Bader_charges": {"M": 3.15, "X": -0.75, "Y": -1.2, "H": 0.38}, "Y's_neighbours_Å": "H 1.02, H 1.02, H 1.02", "gap_at_Γ_eV": {"r²SCAN+rVV10": 5.28, "PBE0-D3(BJ)": 7.17}}, "top": {"distances_Å": {"M–X": 2.32, "M–Y": 1.83, "Y–H": 1.19, "X–H": 1.53}, "Bader_charges": {"M": 3.19, "X": -0.54, "Y": -1.54, "H": 0.45}, "gap_at_Γ_eV": {"r²SCAN+rVV10": 4.24, "PBE0-D3(BJ)": 5.86}}, "products": {"distances_Å": {"M–Y": 1.7}, "Bader_charges": {"M": 3.22, "Y": -1.65}, "Y's_neighbours_Å": "H 1.02, H 1.02, Si 1.70", "gap_at_Γ_eV": {"r²SCAN+rVV10": 5.25, "PBE0-D3(BJ)": 7.1}}, "atoms_about_M_at_the_top_Å": "Si(M) 0.00 0.00 0.00; O -0.56 1.43 0.54; O -0.15 -0.41 -1.57; O 1.64 0.40 -0.05; N(Y) 0.15 -1.26 1.32; H(H) -1.02 -1.18 1.14; C(X) -2.15 -0.84 0.17; H 0.47 -2.18 1.00; H 0.68 -0.98 2.15; H -2.51 -0.11 -0.56; H -2.29 -1.83 -0.30; H -2.86 -0.78 1.00; H -1.89 0.11 3.00; H -1.60 -2.24 2.99; H 1.73 -2.62 3.32", "rates": {"25 °C": {"log10_prefactor_per_s": 13.9, "log10_rate_once_there_per_s": -31.6, "log10_rate_at_1_bar_per_s": -34.1, "its_range_over_the_methods": [-38.7, -34.1], "free_energy_of_reaction_eV": -0.77}, "400 °C": {"log10_prefactor_per_s": 12.8, "log10_rate_once_there_per_s": -7.4, "log10_rate_at_1_bar_per_s": -12.2, "its_range_over_the_methods": [-14.3, -12.2], "free_energy_of_reaction_eV": -0.73}, "900 °C": {"log10_prefactor_per_s": 12.4, "log10_rate_once_there_per_s": 0.9, "log10_rate_at_1_bar_per_s": -4.5, "its_range_over_the_methods": [-5.7, -4.5], "free_energy_of_reaction_eV": -0.67}}}}, {"cell": 2, "atoms_M_and_X": [20, 44], "chosen_for": "being typical", "outcome": "By DFT, the molecule splits at another bond first, so only these products are given, as DFT relaxed them from the potential's.", "over_the_free_gas_and_the_bare_film_eV": {"products": {"r²SCAN+rVV10": -0.7, "r²SCAN": -0.74, "rev-vdW-DF2": -0.63, "PBE0-D3(BJ)": -0.64}}, "r²SCAN+rVV10": {"zero-point_energies_to_add_eV": {"products": -0.01}, "bare_film": {"M's_neighbours_Å": "O 1.62, O 1.62, O 1.62, C 1.83", "X's_neighbours_Å": "H 1.09, H 1.09, H 1.10, Si 1.83", "angles_at_X_from_M_degrees": [110, 111, 111], "distances_Å": {"M–X": 1.83}, "Bader_charges": {"M": 3.15, "X": -0.8}, "gap_at_Γ_eV": {"r²SCAN+rVV10": 5.89, "PBE0-D3(BJ)": 7.66}}, "products": {"distances_Å": {"M–Y": 1.69}, "Bader_charges": {"M": 3.23, "Y": -1.64}, "Y's_neighbours_Å": "H 1.01, H 1.01, Si 1.69", "gap_at_Γ_eV": {"r²SCAN+rVV10": 5.1, "PBE0-D3(BJ)": 6.95}}, "atoms_about_M_in_the_products_Å": "Si(M) 0.00 0.00 0.00; O -1.58 -0.25 -0.18; O 0.21 1.56 0.39; O 0.71 -0.19 -1.45; N(Y) 0.56 -1.00 1.25; H 0.27 -1.97 1.24; H 1.52 -0.93 1.57; H -0.15 -2.43 3.67", "rates": {"25 °C": {"free_energy_of_reaction_eV": -0.69}, "400 °C": {"free_energy_of_reaction_eV": -0.66}, "900 °C": {"free_energy_of_reaction_eV": -0.62}}}}, {"cell": 3, "atoms_M_and_X": [22, 29], "chosen_for": "a low top", "outcome": "The path has one saddle. The barrier counts from another minimum of the molecule's, which lies 0.06 eV under the path's start.", "over_the_free_gas_and_the_bare_film_eV": {"before the top": {"r²SCAN+rVV10": -0.32, "r²SCAN": -0.11, "rev-vdW-DF2": -0.25, "PBE0-D3(BJ)": -0.27}, "top": {"r²SCAN+rVV10": 1.67, "r²SCAN": 1.86, "rev-vdW-DF2": 1.62, "PBE0-D3(BJ)": 1.73}, "products": {"r²SCAN+rVV10": -0.77, "r²SCAN": -0.81, "rev-vdW-DF2": -0.71, "PBE0-D3(BJ)": -0.71}}, "barrier_eV": {"r²SCAN+rVV10": 1.99, "r²SCAN": 1.97, "rev-vdW-DF2": 1.86, "PBE0-D3(BJ)": 1.99}, "r²SCAN+rVV10": {"zero-point_energies_to_add_eV": {"before the top": 0.06, "top": -0.06, "products": 0.01}, "top's_imaginary_wavenumber_with_the_rest_of_the_film_held_per_cm": 1142, "bare_film": {"M's_neighbours_Å": "O 1.62, O 1.64, O 1.65, C 1.84", "X's_neighbours_Å": "H 1.09, H 1.10, H 1.10, Si 1.84", "angles_at_X_from_M_degrees": [111, 111, 112], "distances_Å": {"M–X": 1.84}, "Bader_charges": {"M": 3.14, "X": -0.73}, "gap_at_Γ_eV": {"r²SCAN+rVV10": 5.89, "PBE0-D3(BJ)": 7.6}}, "before the top": {"distances_Å": {"M–X": 1.84, "M–Y": 4.15, "Y–H": 1.02, "X–H": 3.42}, "Bader_charges": {"M": 3.14, "X": -0.72, "Y": -1.17, "H": 0.39}, "Y's_neighbours_Å": "H 1.02, H 1.02, H 1.02", "gap_at_Γ_eV": {"r²SCAN+rVV10": 5.22, "PBE0-D3(BJ)": 7.06}}, "top": {"distances_Å": {"M–X": 2.4, "M–Y": 1.84, "Y–H": 1.18, "X–H": 1.56}, "Bader_charges": {"M": 3.18, "X": -0.5, "Y": -1.52, "H": 0.46}, "gap_at_Γ_eV": {"r²SCAN+rVV10": 4.11, "PBE0-D3(BJ)": 5.76}}, "products": {"distances_Å": {"M–Y": 1.69}, "Bader_charges": {"M": 3.22, "Y": -1.64}, "Y's_neighbours_Å": "H 1.02, H 1.02, Si 1.69", "gap_at_Γ_eV": {"r²SCAN+rVV10": 5.22, "PBE0-D3(BJ)": 7.03}}, "atoms_about_M_at_the_top_Å": "Si(M) 0.00 0.00 0.00; O 1.08 -0.92 -0.79; O -1.10 -0.60 1.06; O -1.05 0.33 -1.28; N(Y) 0.59 1.72 0.28; H(H) 1.07 1.14 1.19; C(X) 1.38 -0.18 1.96; H 1.30 2.03 -0.39; H -0.09 2.47 0.41; H 1.30 -1.27 1.89; H 0.87 0.10 2.90; H 2.45 0.05 2.07; H 3.55 -1.90 1.02; H 2.12 1.78 4.03", "rates": {"25 °C": {"log10_prefactor_per_s": 13.9, "log10_rate_once_there_per_s": -19.7, "log10_rate_at_1_bar_per_s": -21.8, "its_range_over_the_methods": [-25.2, -21.0], "free_energy_of_reaction_eV": -0.73}, "400 °C": {"log10_prefactor_per_s": 12.7, "log10_rate_once_there_per_s": -2.2, "log10_rate_at_1_bar_per_s": -6.7, "its_range_over_the_methods": [-8.1, -6.3], "free_energy_of_reaction_eV": -0.68}, "900 °C": {"log10_prefactor_per_s": 12.3, "log10_rate_once_there_per_s": 3.8, "log10_rate_at_1_bar_per_s": -1.2, "its_range_over_the_methods": [-2.1, -1.0], "free_energy_of_reaction_eV": -0.61}}}}], "run_times": ["r²SCAN+rVV10 relaxation of the film alone, in VASP, 3 runs (143 atoms): 249 to 513 s each on 16 vCPUs (Intel Xeon).", "a search for the reaction's paths with the learned potential PET-MAD and D3(BJ), 3 runs (147 atoms): 3,872 to 6,660 s each on 8 vCPUs (AMD EPYC, Intel Xeon).", "r²SCAN+rVV10 search for the saddle and its two sides, in VASP, with the learned potential PET-MAD choosing the steps, 6 runs (147 atoms): 1,967 to 5,206 s each on 16 vCPUs (AMD EPYC, Intel Xeon).", "r²SCAN+rVV10 relaxation of the products, in VASP, with the learned potential PET-MAD choosing the steps, 11 runs (142 atoms): 207 to 898 s each on 16 vCPUs (AMD EPYC, Intel Xeon).", "single points in r²SCAN+rVV10, then rev-vdW-DF2, then r²SCAN, then PBE0-D3(BJ), in VASP, 21 runs (4 to 147 atoms): 165 to 1,498 s each on 16 vCPUs (AMD EPYC, Intel Xeon).", "r²SCAN+rVV10 vibrations of the reacting atoms, by finite differences, in VASP, 22 runs (142 to 147 atoms): 986 to 2,770 s each on 16 vCPUs (AMD EPYC, Intel Xeon).", "r²SCAN+rVV10 single points with no spin, opposed spins and as a triplet, in VASP, 11 runs (142 to 147 atoms): 511 to 2,405 s each on 16 vCPUs (AMD EPYC, Intel Xeon).", "r²SCAN+rVV10 relaxation of the film once the gas is taken out, in VASP, with the learned potential PET-MAD choosing the steps, 6 runs (143 atoms): 305 to 848 s each on 16 vCPUs (AMD EPYC, Intel Xeon).", "r²SCAN+rVV10 relaxation and vibrations of the free gas, in VASP, 2 runs (4 to 5 atoms): 632 to 650 s each on 16 vCPUs (Intel Xeon)."]}